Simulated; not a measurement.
{"formula": "MgBeSi2P4", "space_group": "I-4", "property": "point defect", "of": {"defect": "Si vacancy", "site": ["Si", "2d", 0, 0.5, 0.75]}, "method": {"name": "HSE06 supercell at one k-point, with the atoms held where r²SCAN left them after a search in PBEsol, and corrected for its size", "program": "VASP 6.6.1, with our DFT code for the band gap and the permittivities, and pydefect 0.10.1 for the correction", "known_error": "This sort of defect wasn't checked systematically, but donors' levels deeper than 0.1 eV were 0.3 eV from measured ones on average, and anion vacancies' 0.5 eV."}, "notes": ["At a charge of −2 or above, the vacancy's holes can bond the anions around it in many ways. So further starting structures brought those anions together, or moved one towards the empty site. The most promising new structures, if any, were also relaxed in r²SCAN, and count where it finds them clearly lower. A still lower one isn't ruled out.", "The remaining notes are on the crystal's structure and ground state.", "The gap in r²SCAN is typically 20 to 30% too narrow, by our tests."], "caution": "Some of these results are doubtful; see the notes after them.", "structure": {"cell": {"a": 5.368, "c": 10.417}, "sites": [["Mg", "2a", 0, 0, 0], ["Be", "2c", 0, 0.5, 0.25], ["Si", "2b", 0, 0, 0.5], ["Si", "2d", 0, 0.5, 0.75], ["P", "8g", 0.2288, 0.2354, 0.3657]], "relaxed_in": "r²SCAN", "starting_structure": "a calculated one from the Open Quantum Materials Database"}, "values": {"host_band_gap_eV": 1.98, "stable_charges": [2, 1, 0], "transition_levels": [{"charges": "+2/+1", "above_valence_band_eV": 0.54, "below_conduction_band_eV": 1.44}, {"charges": "+1/0", "above_valence_band_eV": 0.59, "below_conduction_band_eV": 1.39}]}, "ground_state": {"method": "r²SCAN", "program": "our DFT code", "energy_above_hull_meV_per_atom": 54, "magnetic_order": "none"}, "notes_on_the_results": {"notes": ["Charges from +2 to −4 were calculated, in a supercell of 48 atoms whose images lie 10.0 Å apart. There, at one mean-value k-point, away from Γ, VASP relaxed 43 defect structures with PBEsol, and then, with r²SCAN, the best at each charge that the defect held. A relaxation stops, often at its first step in the second functional, once it is predicted to gain under 4 meV more in the first or 8 meV in the second, and that gain is counted. One that runs out of steps may have up to 50 meV left. The size correction (after Kumagai and Oba) uses a static permittivity of 10.1 to 10.4 by axis. Of two sites it is on the one that is lowest at a charge of −4, by 0.39 eV in PBEsol. Its other charges were started only there, and on another site its levels may differ.", "VASP then ran HSE06 on five of the defect's structures and on the perfect cell, with the atoms held. Those are the states that were stable in r²SCAN or might become so, and the hybrid hasn't tested any other charge. The valence-band top is the perfect cell's highest level, moved by r²SCAN's step from its k-point to the true top, and the gap of 2.0 eV is HSE06's by our DFT code.", "As the Fermi level rises through the gap, the defect's charge goes from +2 to +1, then 0. (+2/+1) lies 0.54 eV above the valence-band top and 1.44 eV below the conduction-band bottom. (+1/0) lies 0.59 eV above the valence-band top and 1.39 eV below the conduction-band bottom. No negative state was found to be stable in the gap (though the crossing (0/−1) lies only 0.23 eV inside the conduction band).", "Counting from the valence-band top, the study from r²SCAN's energies, in the same gap, has (+2/+1) at 0.50 eV; (+1/0) at 0.67 eV.", "At a charge of 0, one P atom nearby moves 2.3 Å, into the empty site, and then has 3 P at 2.22 to 2.26 Å. At a charge of +1, with one unpaired electron and 34% of the atoms' spin on one Si, one P atom nearby moves 2.3 Å, into the empty site, and then has 3 P at 2.20 to 2.26 Å. At a charge of +2, one P atom nearby moves 2.2 Å, into the empty site, and then has 3 P at 2.21 to 2.26 Å.", "At a charge of 0, +1 and +2 it has in effect become P on Si's site beside a vacancy of P. No barrier to that change was calculated, so a plain vacancy may persist, with other levels. Only the nearest neighbours are listed, so longer bonds may be left out.", "The charge +1 is stable by only 0.02 eV, which is within this method's error, so it may not be stable at all."]}, "run_times": {"this_property": ["Our DFT code, r²SCAN single point (8 atoms, 75 k-points): 4 s on 4 vCPUs (Intel Xeon 6975P-C).", "Our DFT code, HSE06 single point with band energies (8 atoms, 75 k-points, bands at 4 k-points): 44 s on 16 vCPUs (Intel Xeon).", "Our DFT code, r²SCAN single point with band energies (8 atoms, 128 k-points, bands at 4 k-points): 4 s on 4 vCPUs (AMD EPYC 9R45).", "Our DFT code, r²SCAN DFPT Γ-point phonons, permittivity and Born charges with their ground state (8 atoms, 5×5×5 k-mesh, further k-points of its own for the field's response): 52 s on 4 vCPUs (Intel Xeon 6975P-C).", "pydefect, finite-size charge corrections, 44 runs: 1 to 3 s each on 4 vCPUs (AMD EPYC), summing to 97 s.", "Its runs, timed or not, include those on the perfect crystal, and the semilocal search for the defect's structures."]}}